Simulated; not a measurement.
{"formula": "SrAg2SnSe2S2", "space_group": "C2", "property": "band gap", "method": {"name": "HSE06, without phonons or spin–orbit coupling, but for the values that name the coupling", "program": "dft", "known_error": "In our tests on 80 compounds of Cu or Ag, HSE06 missed the measured gap by 0.35 eV on average, and was usually too narrow."}, "notes": ["The change that spin–orbit coupling makes to the gap is from HSE06 made self-consistent with it.", "Coordinates of k are in the reciprocal axes of the conventional cell."], "values": {"band_gap_eV": 0.86, "gap_type": "indirect", "valence_top_at": "zone-boundary point k = (0, 1, 0)", "conduction_bottom_at": "Γ", "least_direct_gap_eV": 1.45, "least_direct_gap_at": "zone-boundary point k = (0, 1, 0)", "band_gap_with_spin_orbit_eV": 0.86, "least_direct_gap_with_spin_orbit_eV": 1.44}, "structure": {"cell": {"a": 9.936, "b": 7.89, "c": 7.034, "beta": 133.7}, "sites": [["Ag", "2a", 0, 0, 0], ["Ag", "2a", 0, 0.3732, 0], ["Sr", "2b", 0, 0.707, 0.5], ["Sn", "2b", 0, 0.2144, 0.5], ["Se", "4c", 0.2065, 0.0315, 0.908], ["S", "4c", 0.1932, 0.3876, 0.4884]], "relaxed_in": "r²SCAN+rVV10", "starting_structure": "a calculated one from the Open Quantum Materials Database"}, "ground_state": {"method": "r²SCAN+rVV10", "program": "dft", "energy_above_hull_meV_per_atom": 27, "band_gap_eV": 0.35, "band_gap_with_spin_orbit_eV": 0.35, "magnetic_order": "none"}, "run_times": {"this_property": ["HSE06 single point with band energies, 2 runs (8 atoms): 13 s (3×3×3 k-mesh, bands at 1 k-point) and 24 s (100 k-points, bands at 2 k-points) on 16 vCPUs (AMD EPYC).", "HSE06 single point (8 atoms, 100 k-points): 19 s on 16 vCPUs (AMD EPYC).", "HSE06+SOC single point with band energies (8 atoms, 3×3×3 k-mesh, bands at 1 k-point): 72 s on 16 vCPUs (AMD EPYC).", "Together these used 34 vCPU-minutes."]}}